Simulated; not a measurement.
{"formula": "Cu3NbSe4", "space_group": "P-43m", "property": "relaxed structure and ground state", "method": {"name": "r²SCAN-L", "program": "VASP 6.6.1", "in_general": "The crystal is relaxed with density functional theory in VASP, a plane-wave PAW code, using r²SCAN-L, a meta-GGA functional that takes the density's Laplacian in place of the orbitals' kinetic energy, with spin. DFT starts from a learned potential's guess (PET-MAD or PET-OMat) where that lies near the starting structure, and from the starting structure too where the guess goes far. A few collinear magnetic orders are tried wherever a moment survives, and the relaxation keeps the starting symmetry unless such an order lowers it. All this is at 0 K, for perfectly ordered crystals, without zero-point energy, spin–orbit coupling, a Hubbard U or long-range dispersion forces. VASP gives the energies, forces and stresses, and our own optimiser moves the atoms and the cell, with the stress corrected for the finite cutoff. With moments it converges badly in VASP at these settings. In our tests on 16 small magnets a tenth of its runs failed, and only four crystals had a result after four or more hours on 16 CPUs. Four elements that it doesn't take here converged in it to energies that seem too low by over 0.1 eV per atom, and a compound could do the same.", "caveats": ["In our tests this functional took one or more elements, which it isn't run on, to energies that seem too low by over 0.1 eV per atom. A compound could do the same."]}, "values": {"volume_Å3_per_atom": 22.85, "density_g_per_cm3": 5.44, "formation_energy_eV_per_atom": -0.569, "band_gap_eV": 1.45, "least_direct_gap_eV": 1.86, "magnetic_order": "none"}, "structure": {"cell": {"a": 5.676}, "sites": [["Cu", "3c", 0, 0.5, 0.5], ["Nb", "1b", 0.5, 0.5, 0.5], ["Se", "4e", 0.2501, 0.2501, 0.2501]], "relaxed_in": "r²SCAN-L", "starting_structure": "a calculated one from the Materials Project", "before_relaxation": {"space_group": "P-43m", "cell": {"a": 5.665}, "sites": [["Cu", "3c", 0, 0.5, 0.5], ["Nb", "1b", 0.5, 0.5, 0.5], ["Se", "4e", 0.2499, 0.2499, 0.2499]]}}, "notes_on_the_results": {"notes": ["Relaxed Cu₃NbSe₄: space group P-43m, 8 atoms in the primitive cell, 22.85 Å³ per atom, 5.44 g/cm³", "Neighbours: Cu has 4 Se at 2.46 Å and 2 Nb at 2.84 Å [CuSe₄ tetrahedron]. Nb has 4 Se at 2.46 Å and 6 Cu at 2.84 Å [NbSe₄ tetrahedron]. Se has 1 Nb at 2.46 Å and 3 Cu at 2.46 Å.", "Formation energy: −0.569 eV per atom, from fcc Cu (space group Fm-3m), bcc Nb (space group Im-3m) and trigonal Se (space group P3_121).", "Magnetism: no moments survive from a start with parallel spins.", "Band gap (r²SCAN-L): 1.45 eV, indirect, from R to X. The least direct gap is 1.86 eV, at X."]}, "run_times": {"this_calculation": ["VASP, r²SCAN-L single point, 2 runs (8 atoms): 2.0 min (32 k-points, spin-polarised, light settings) and 7.3 min (108 k-points) on 4 vCPUs (AMD EPYC).", "The learned potential PET-OMat, finite-difference Hessian to precondition DFT's relaxation (8 atoms): 10 s on 4 vCPUs (AMD EPYC).", "VASP, r²SCAN-L relaxation (8 atoms, 32 k-points, 3 steps): 13 min on 4 vCPUs (AMD EPYC).", "VASP, r²SCAN-L single point with band energies (8 atoms, 54 k-points, bands at 48 k-points): 12 min on 4 vCPUs (AMD EPYC).", "Together these used 2.3 vCPU-hours."]}}